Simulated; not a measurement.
{"formula": "MnIrSn", "space_group": "F-43m", "property": "relaxed structure and ground state", "method": {"name": "HSEsol", "program": "dft", "in_general": "The crystal is relaxed with density functional theory in a plane-wave PAW code, using HSEsol, a hybrid of PBEsol with a quarter of exact exchange at short range, with spin. DFT starts from a learned potential's guess (PET-MAD or PET-OMat) where that lies near the starting structure, and from the starting structure too where the guess goes far. A few collinear magnetic orders are tried wherever a moment survives, and the relaxation keeps the starting symmetry unless such an order lowers it. All this is at 0 K, for perfectly ordered crystals, without zero-point energy, spin–orbit coupling, a Hubbard U or long-range dispersion forces. Here r²SCAN relaxes each crystal first and searches its magnetic orders. HSEsol then relaxes it again on a coarser k-mesh, and its energy is corrected to the usual mesh by the change that r²SCAN shows between the two. In HSE06, where we tested it, that leaves an error of about 2 meV per atom in an insulator, and up to 20 in a metal. Where both functionals give a crystal no moments and a gap of over 0.15 eV, and r²SCAN shows that the coarser mesh displaces its structure, that is corrected in the same way.", "caveats": ["In a magnetic alloy or element, HSEsol has several states of the d orbitals, and one of lower symmetry may lie below this one. In our tests in HSE06 one did in four of eight such metals, by 0.04 to 0.21 eV per atom. Opposed spins can themselves lower the symmetry and reach such a state, so the difference between the two orders may be off by as much.", "HSEsol keeps HSE06's screening length, which HSE06's authors chose partly by its agreement with 13 solids' measured band gaps."]}, "notes": ["In a magnetic alloy or element, HSEsol has several states of the d orbitals, and one of lower symmetry may lie below this one. In our tests in HSE06 one did in four of eight such metals, by 0.04 to 0.21 eV per atom. Opposed spins can themselves lower the symmetry and reach such a state, so the difference between the two orders may be off by as much.", "HSEsol began from r²SCAN's result, and ran on a coarser k-mesh. Its energy is corrected to the usual mesh by the change that r²SCAN shows between the two, which in a metal leaves it uncertain by 5 to 20 meV per atom."], "caution": "Some of these results are doubtful; see the notes after them.", "structure": {"cell": {"a": 6.115}, "sites": [["Mn", "4a", 0, 0, 0], ["Ir", "4c", 0.25, 0.25, 0.25], ["Sn", "4b", 0.5, 0.5, 0.5]], "relaxed_in": "HSEsol", "starting_structure": "a calculated one from the Open Quantum Materials Database", "before_relaxation": {"space_group": "F-43m", "cell": {"a": 6.149}, "sites": [["Mn", "4a", 0, 0, 0], ["Ir", "4c", 0.25, 0.25, 0.25], ["Sn", "4b", 0.5, 0.5, 0.5]]}}, "values": {"volume_Å3_per_atom": 19.06, "density_g_per_cm3": 10.63, "formation_energy_eV_per_atom": -0.354, "band_gap_eV": 0.0, "magnetic_order": "antiferromagnetic", "net_spin_moment_μB_per_formula_unit": 0.0, "largest_atomic_spin_moment_μB": 4.14}, "notes_on_the_results": {"notes": ["Relaxed MnIrSn: space group F-43m, 3 atoms in the primitive cell, 19.06 Å³ per atom, 10.63 g/cm³", "Neighbours: Mn has 4 Ir at 2.65 Å and 6 Sn at 3.06 Å. Ir has 4 Sn at 2.65 Å and 4 Mn at 2.65 Å. Sn has 4 Ir at 2.65 Å and 6 Mn at 3.06 Å.", "Formation energy: −0.354 eV per atom, from antiferromagnetic δ-Mn (space group Im-3m, not its usual form), fcc Ir (space group Fm-3m) and grey Sn (space group Fd-3m).", "Magnetism: antiferromagnetic, with no net moment. Spins are opposed in half of the Mn–Mn pairs at 4.32 Å and in all at 6.12 Å. The spins form alternating (111) layers, 3.5 Å apart. The moments within atomic spheres, whose radii are about 0.4 of each atom's shortest bond and so grow with it, are Mn ±4.14, Ir ±0.05 μB. r²SCAN searched the magnetic orders from six collinear starts, and its best with opposed spins was then relaxed in HSEsol, as were parallel spins. In HSEsol it lies 152 meV per Mn below them, give or take 60 on these k-meshes. In r²SCAN itself, the best order with opposed spins lies 175 meV per Mn below parallel spins.", "This order shifts atoms by up to 0.03 Å, which is averaged out in the structure above.", "r²SCAN had relaxed the crystal to 19.26 Å³ per atom.", "Band gap (HSEsol): none, so it is a metal."]}, "run_times": {"this_calculation": ["The learned potential PET-OMat, first guess at the structure, which DFT may not use (3 atoms): 10 s on 4 vCPUs (AMD EPYC).", "r²SCAN single point, 12 runs (spin-polarised): from 3 s (3 atoms, 6×6×6 k-mesh) to 59 s (12 atoms, 128 k-points, light settings) on 4 vCPUs, summing to 3.4 min.", "r²SCAN single point (12 atoms, 128 k-points, spin-polarised, light settings): 16 s on 16 vCPUs (Intel Xeon).", "r²SCAN relaxation (3 atoms, 9×9×9 k-mesh, spin-polarised, 4 steps): 6 s on 4 vCPUs (AMD EPYC).", "r²SCAN relaxation, 2 runs (spin-polarised): 11 s (6 atoms, 392 k-points, 5 steps) and 17 s (3 atoms, 15×15×15 k-mesh, 4 steps) on 16 vCPUs (Intel Xeon).", "HSEsol single point, 4 runs (spin-polarised): from 42 s (3 atoms, 8×8×8 k-mesh) to 3.1 min (6 atoms, 256 k-points) on 16 vCPUs, summing to 6.5 min.", "HSEsol relaxation, 2 runs (spin-polarised, 4 steps): 1.8 min (3 atoms, 8×8×8 k-mesh) and 10 min (6 atoms, 256 k-points) on 16 vCPUs.", "Together these used 5.4 vCPU-hours."]}}